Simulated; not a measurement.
{"formula": "Y3Co2", "space_group": "Pnnm", "property": "Bader charges", "method": {"name": "r²SCAN, with Bader's analysis of the density", "program": "our DFT code", "known_error": "In our tests on over 100 crystals, our DFT code's and VASP's mean charges of an element differed by 0.01 e in the median, and by about 0.3 e at most, in perchlorates, where our DFT code's match a calculation with all the electrons."}, "notes": ["Sites are numbered by element in the order of the structure's list, and are given only where an element's atoms differ by 0.05 e or more.", "A Bader charge is not an oxidation state: in a salt it's usually smaller, and in an alloy it also counts how the atoms share the space.", "Our own script averages the atoms' charges, and gives any maximum of the density on a bond between two like atoms of a non-metal or metalloid to those atoms.", "Electrons between the atoms, as in an electride, count as an atom's unless the density has a maximum there.", "The remaining notes are on the crystal's structure and ground state.", "r²SCAN puts the magnetic metals Cr, Fe and Co too low in energy beside many of their compounds, so one that has been made can seem unstable, most of all where that element is among its competing phases.", "r²SCAN can give a metal moments that are too large, or that the real one lacks, and can choose the wrong order."], "caution": "The crystal's structure or ground state is in some doubt; see the notes after the results.", "structure": {"cell": {"a": 9.495, "b": 12.102, "c": 4.039}, "sites": [["Y", "4g", 0.0685, 0.1387, 0], ["Y", "4g", 0.1302, 0.6149, 0], ["Y", "4g", 0.3088, 0.8777, 0], ["Co", "4g", 0.3483, 0.2779, 0], ["Co", "4g", 0.3911, 0.4619, 0]], "relaxed_in": "r²SCAN", "starting_structure": "a measured one from the Crystallography Open Database"}, "values": {"mean_charges_e": {"Y": 1.19, "Co": -1.79}, "charges_of_unlike_sites_e": {"Y1": 1.48, "Y2": 0.86, "Y3": 1.24, "Co1": -2.08, "Co2": -1.5}, "mean_basin_volumes_Å3": {"Y": 20.8, "Co": 26.8}}, "ground_state": {"method": "r²SCAN", "program": "our DFT code", "energy_above_hull_meV_per_atom": 51, "magnetic_order": "ferrimagnetic", "kind_of_order_is_decided_in_this_method": false}, "notes_on_the_results": {"notes": ["The remaining notes are on the crystal's structure and ground state.", "The magnetic order is undecided, since the lowest states are too close to rank with confidence.", "In its magnetic order, a distortion shifts atoms by up to 0.04 Å, which is averaged out in the structure that is given."]}, "run_times": {"this_property": ["Our DFT code, r²SCAN single point with Bader charges (40 atoms, 120 k-points, spin-polarised): 10 min on 16 vCPUs (AMD EPYC)."]}}